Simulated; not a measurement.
{"formula": "NaRa2PuO6", "space_group": "Fm-3m", "property": "altermagnetism and spin splitting", "method": {"name": "r²SCAN+U (U = 1 eV on Pu)", "program": "dft", "known_error": "Its classing of a given order agreed with a second analysis for all 137 antiferromagnets in our tests, so it is as sure as the calculated order and structure."}, "notes": ["These values belong to the calculated collinear order, which may well not be the real one, and another order would have others.", "The values leave out spin–orbit coupling.", "The remaining notes are on the crystal's structure and ground state.", "Nearly all the compounds of Ra from which the hull is built are copies of like elements' compounds, so a missing competing phase is likelier than usual.", "The moments on plutonium are the spins alone, without the orbital moment, which opposes the spin and is usually as large or larger. The real moments on plutonium, and their order, may be quite different, or they may vanish.", "With spin–orbit coupling a gap in r²SCAN+U is usually too narrow, so it needn't be nearer the real one than the gap without.", "r²SCAN+U can choose the wrong magnetic order, or give one to a crystal that really has none."], "values": {"is_altermagnet": false, "largest_spin_moment_within_a_sphere_μB": 1.24}, "structure": {"cell": {"a": 8.655}, "sites": [["Na", "4a", 0, 0, 0], ["Ra", "8c", 0.25, 0.25, 0.25], ["Pu", "4b", 0.5, 0.5, 0.5], ["O", "24e", 0.269, 0, 0]], "relaxed_in": "r²SCAN+U (U = 1 eV on Pu)", "starting_structure": "a guess, made by putting other elements into another crystal's structure, with its cell estimated from like compounds, by learned potentials and a fit to DFT's volumes"}, "ground_state": {"method": "r²SCAN+U", "program": "dft", "energy_above_hull_meV_per_atom": 0, "magnetic_order": "antiferromagnetic"}, "notes_on_the_results": {"notes": ["In the calculated order, spins are opposed in 2/3 of the Pu–Pu pairs at 6.12 Å and in none at 8.65 Å. The real crystal's pattern can be another.", "It isn't an altermagnet, since a translation takes one spin's atoms to the other's, which makes the two spins' bands the same at every k-point. None of the orders that were searched is one."]}}